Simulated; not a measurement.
{"formula": "ScPoAt", "space_group": "Pmmn", "property": "electric field gradients and quadrupole couplings", "method": {"name": "r²SCAN+rVV10", "program": "dft", "known_error": "In our tests on 74 crystals, 83 quadrupole couplings of various elements lay typically 10% from the measured ones, and within 25% four times in five, though small ones can be far off."}, "notes": ["The gradients are for atoms at rest. Vzz is the tensor's principal value of largest size. A coupling is the size of eQVzz/h, for the isotope's tabulated quadrupole moment Q (Stone, IAEA, INDC(NDS)-0833, 2021).", "Spin–orbit coupling is left out, which can move the gradients at and beside Po and At. In our tests it moved some heavy elements' by next to nothing, and Bi's in Bi₂Se₃ by over half.", "We haven't compared a gradient at Po and At with measurement, so the known error doesn't cover it.", "The remaining notes are on the crystal's structure and ground state.", "Nearly all the compounds of At and Po from which the hull is built are copies of like elements' compounds, so a missing competing phase is likelier than usual.", "Spin–orbit coupling, left out unless a result names it, is strong in At. In our r²SCAN tests it raised four astatides' formation energies by 0.2 eV per At atom, lowered KAtF₄'s by as much, and narrowed the astatides' gaps by up to 0.9 eV.", "Without spin–orbit coupling, the gap in r²SCAN+rVV10 of a compound of Pb, Bi or Po can be far wider than the real one, as it is in PbTe and Bi₂Te₃.", "With spin–orbit coupling a gap in r²SCAN+rVV10 is usually too narrow, so it needn't be nearer the real one than the gap without."], "values": {"sites": {"Sc": {"Vzz_1e21_V_per_m2": 1.61, "asymmetry": 0.46, "Vzz_axis": "along b (towards a neighbouring Po)", "isotope": "45Sc", "quadrupole_coupling_size_MHz": 8.56, "highest_NQR_line_MHz": 1.79}, "Po": {"Vzz_1e21_V_per_m2": 9.58, "asymmetry": 0.19}, "At": {"Vzz_1e21_V_per_m2": -41.7, "asymmetry": 0.01}}}, "structure": {"origin_choice": 2, "cell": {"a": 4.171, "b": 5.995, "c": 8.654}, "sites": [["Sc", "2a", 0.25, 0.25, 0.123], ["Po", "2b", 0.25, 0.75, 0.1253], ["At", "2b", 0.25, 0.75, 0.6292]], "relaxed_in": "r²SCAN+rVV10", "starting_structure": "a guess, made by putting other elements into another crystal's structure, with its cell estimated from like compounds, by learned potentials and a fit to DFT's volumes"}, "ground_state": {"method": "r²SCAN+rVV10", "program": "dft", "energy_above_hull_meV_per_atom": 7, "magnetic_order": "none"}, "notes_on_the_results": {"notes": ["The remaining notes are on the crystal's structure and ground state.", "Spin–orbit coupling takes the ground state's density of states at the Fermi level from 0.00 to 0.07 per eV per atom."]}, "run_times": {"this_property": ["r²SCAN+rVV10 single point with electric field gradients (6 atoms, 180 k-points): 9 s on 4 vCPUs (AMD EPYC)."]}}